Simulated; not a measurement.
{"formula": "Nb3Fe8Ga", "space_group": "P3m1", "property": "magnetocrystalline anisotropy and orbital moments", "method": {"name": "r²SCAN with spin–orbit coupling, in the projected form, by second variation, summed by tetrahedra, without the spins' canting", "program": "dft", "known_error": "On 20 ferromagnetic metals in our tests, given their measured structures and orders, it had the measured easy direction for 16 and the anisotropy constant within a factor of two for 10, but another order can reverse its sign. r²SCAN has no unique form for spins that can tilt. On 60 random magnets with small cells, in the DFT code but with smearing, older PAW data and coarser k-meshes, the spin–orbit part in its multicollinear form, which we trust less, differed from the projected form's by a median of 21%, and had the other sign for 6."}, "notes": ["The anisotropy is for 0 K, and includes the dipolar energy. We haven't tested the orbital moments against measurements.", "An element's sites are numbered as they come in the structure.", "The remaining notes are on the crystal's structure and ground state.", "r²SCAN puts the magnetic metals Cr, Fe and Co too low in energy beside many of their compounds, so one that has been made can seem unstable, most of all where that element is among its competing phases.", "r²SCAN can give a metal moments that are too large, or that the real one lacks, and can choose the wrong order."], "caution": "Some of these results are doubtful; see the notes after them.", "values": {"anisotropy_constant_MJ_per_m3": -0.013, "anisotropy_energy_meV_per_magnetic_atom": -0.0017, "easy_plane_at_right_angles_to": "c", "direction_is_clear_of_the_k_point_error": false, "spin_magnetisation_T": 1.18, "orbital_moments_μB": {"spins along c": {"Nb1": -0.021, "Nb2": 0.002, "Nb3": -0.012, "Fe1": 0.045, "Fe2": 0.046, "Fe3": 0.045, "Fe4": 0.046}, "spins along a": {"Nb1": -0.021, "Nb2": -0.004, "Nb3": -0.011, "Fe1": 0.045, "Fe2": 0.048, "Fe3": 0.047, "Fe4": 0.047}}}, "structure": {"cell": {"a": 4.852, "c": 7.876}, "sites": [["Nb", "1a", 0, 0, 0], ["Nb", "1a", 0, 0, 0.385], ["Nb", "1b", "1/3", "2/3", 0.5092], ["Fe", "1c", "2/3", "1/3", 0.4429], ["Fe", "1c", "2/3", "1/3", 0.9426], ["Fe", "3d", 0.4972, 0.5028, 0.1933], ["Fe", "3d", 0.8347, 0.1653, 0.694], ["Ga", "1b", "1/3", "2/3", 0.8847]], "relaxed_in": "r²SCAN", "starting_structure": "a calculated one, made by putting other elements into a structure from the Materials Project or the Crystallography Open Database and relaxing it with the learned potential PET-OMat"}, "ground_state": {"method": "r²SCAN", "program": "dft", "energy_above_hull_meV_per_atom": 77, "magnetic_order": "ferrimagnetic", "kind_of_order_is_decided_in_this_method": false}, "notes_on_the_results": {"notes": ["Spin–orbit coupling is added to the collinear state by second variation. In r²SCAN the spin moments within atomic spheres are Nb1 −0.79, Nb2 −0.36, Nb3 −0.57, Fe1 2.52, Fe2 2.47, Fe3 2.44, Fe4 2.44, Ga −0.08 μB. The magnetic atoms are taken to be those of Fe1, Fe2, Fe3 and Fe4.", "The spins come out lying in the plane at right angles to c. Along c they cost 0.0017 meV per magnetic atom more, so K = −0.0134 MJ/m³, to within about 0.0164 from the k-points and how they are summed. K is too near its error, so which direction is easier isn't settled.", "In meV per magnetic atom, the energy along a less that along c is made of −0.0051 from spin–orbit coupling in second variation with smearing, +0.0020 from removing the smearing and +0.0015 from the dipolar fields between the atoms (without a sample's shape). Half the change in each element's spin–orbit energy is Nb −0.0017, Fe −0.0042, Ga +0.0014. That splits what two elements cause together equally between them, and would add up to the first part if second order were exact.", "Orbital moments are means over a site's atoms, projected on orthogonalised (Löwdin) atomic orbitals, in second variation, and positive where parallel to the atom's spin.", "The anisotropy field 2|K|/M would be 0.0285 T, but no field, magnetic hardness or energy product is given as a value, since K's sign isn't settled.", "The dipolar part is summed over the spin density of the run without spin–orbit coupling. It leaves out each atom's field on itself, taking an atom to be all the points that lie nearest to it.", "In its projected form, r²SCAN sees the spin density only along the direction that is being tested, so a tilt of the spins away from that direction has no exchange field. Symmetry lets the spins cant when they lie along some of these directions. The projected form leaves out the energy of that canting, which can exceed the whole anisotropy, and reverse its sign.", "The finest k-mesh has 7,776 points. The directions' energies are summed on it by tetrahedra, which have no smearing but converge more slowly with the k-mesh. The density, the spin and orbital moments and the elements' shares have a Gaussian smearing of 0.1 eV. The PAW data and the cutoff, of 561 eV, are the defaults of the DFT code.", "The remaining notes are on the crystal's structure and ground state.", "Another structure of this formula, one from Alexandria in space group R3m, lies 15 meV per atom below the crystal.", "The magnetic order is undecided, since the lowest states are too close to rank with confidence."]}, "run_times": {"this_property": ["r²SCAN single point (12 atoms, 288 k-points, spin-polarised): 33 s on 8 vCPUs (Intel Xeon).", "NumPy and SciPy, dipolar sum over the spin density: 5 s on 8 vCPUs (Intel Xeon).", "r²SCAN single point with force-theorem magnetic anisotropy, continued from the converged state, 2 runs (12 atoms, 288 k-points, spin-polarised): 5.2 min (2,304-point k-mesh for the non-self-consistent bands) and 12 min (7,776-point k-mesh for the non-self-consistent bands) on 8 vCPUs (Intel Xeon).", "Together these used 2.4 vCPU-hours."]}}